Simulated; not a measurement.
{"formula": "CaBr2", "space_group": "Pnnm", "property": "relaxed structure and ground state", "method": {"name": "optB88-vdW", "program": "VASP 6.6.1", "in_general": "The crystal is relaxed with density functional theory in VASP, a plane-wave PAW code, using optB88-vdW, a nonlocal van der Waals functional, with spin. DFT starts from a learned potential's guess (PET-MAD or PET-OMat) where that lies near the starting structure, and from the starting structure too where the guess goes far. A few collinear magnetic orders are tried wherever a moment survives, and the relaxation keeps the starting symmetry unless such an order lowers it. All this is at 0 K, for perfectly ordered crystals, without zero-point energy, spin–orbit coupling or a Hubbard U. VASP gives the energies, forces and stresses, and our own optimiser moves the atoms and the cell, with the stress corrected for the finite cutoff."}, "values": {"volume_Å3_per_atom": 32.31, "density_g_per_cm3": 3.42, "formation_energy_eV_per_atom": -2.148, "band_gap_eV": 4.5, "least_direct_gap_eV": 4.5, "magnetic_order": "none"}, "structure": {"cell": {"a": 6.515, "b": 6.915, "c": 4.303}, "sites": [["Ca", "2a", 0, 0, 0], ["Br", "4g", 0.255, 0.3438, 0]], "relaxed_in": "optB88-vdW", "starting_structure": "a measured one from the Crystallography Open Database", "before_relaxation": {"space_group": "Pnnm", "cell": {"a": 6.584, "b": 6.871, "c": 4.342}, "sites": [["Ca", "2a", 0, 0, 0], ["Br", "4g", 0.275, 0.325, 0]]}}, "measured": ["Measured at an unlisted temperature: a = 6.584 Å, b = 6.871 Å and c = 4.342 Å (Brackett et al., Journal of Inorganic and Nuclear Chemistry 25, 1295, 1963; COD 4031227). The relaxed volume is 1.3% smaller. In the measured cell, the relaxed fractional coordinates put every atom within 0.19 Å of its measured place."], "notes_on_the_results": {"notes": ["Relaxed CaBr₂: space group Pnnm, 6 atoms in the primitive cell, 32.31 Å³ per atom, 3.42 g/cm³", "Neighbours: Ca has 6 Br (4 at 2.89 and 2 at 2.90 Å) [CaBr₆ octahedron, angles 84 to 96°]. Br has 3 Ca (2 at 2.89 and 1 at 2.90 Å).", "Formation energy: −2.148 eV per atom, from fcc Ca (space group Fm-3m) and solid Br₂ (space group Cmce).", "Magnetism: no moments survive from a start with parallel spins.", "Band gap (optB88-vdW): 4.50 eV, direct, at Γ."]}, "run_times": {"this_calculation": ["VASP, optB88-vdW single point, 2 runs (6 atoms): 28 s (24 k-points, spin-polarised, light settings) and 38 s (120 k-points) on 16 vCPUs.", "The learned potential PET-OMat, finite-difference Hessian to precondition DFT's relaxation (6 atoms): 9 s on 4 vCPUs (AMD EPYC).", "VASP, optB88-vdW relaxation (6 atoms, 24 k-points, 4 steps): 56 s on 16 vCPUs (Intel Xeon).", "VASP, optB88-vdW single point with band energies (6 atoms, 48 k-points, bands at 91 k-points): 60 s on 16 vCPUs (AMD EPYC).", "Together these used 49 vCPU-minutes."]}}